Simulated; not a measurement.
{"formula": "Al2S3", "space_group": "R-3c", "property": "lattice thermal conductivity", "of": {"temperature_K": 300}, "method": {"name": "the phonons' Boltzmann equation with three-phonon, four-phonon and isotope scattering, and wave-like tunnelling between branches, on forces from r²SCAN", "program": "The DFT code, phono3py 4.13 and FourPhonon 1.3, with our own scripts for the force constants", "known_error": "In our test of r²SCAN near 300 K on 44 crystals that are bonded in three dimensions, it lay typically 13% above single crystals' measured values and 50% above polycrystals', and one in ten was off by a factor of 2."}, "notes": ["The conductivity is a mean over directions, for the perfect lattice as it is at 0 K, whether or not that survives to this temperature.", "The force constants were fitted to the forces in 96 randomly displaced supercells, with Born charges found by perturbation theory with r²SCAN.", "The strongest bonds set the cubic forces' share, which says little of a loosely held atom.", "The carriers' medians are weighted by the heat that each mode carries, and that of the free path needn't be the product of the other two. These medians follow whichever modes still carry the heat, so more scattering can raise them.", "Branches are counted from the lowest at each wavevector.", "The phonons' mesh has 1,089 wavevectors, and a listed mode's share of the heat is that of all its equivalent wavevectors together. The modes nearest Γ also stand for the longer waves that the mesh misses, so their shares, and those of the lowest frequencies, depend on the mesh.", "Tunnelling between branches is in the conductivity, and is left out of the shares of the heat and of the medians.", "The grains' walls are taken to scatter every phonon. The values by axis within one grain have the bulk crystal's tunnelling.", "Wavevectors q are in the reciprocal axes of the conventional cell.", "The remaining notes are on the crystal's structure and ground state.", "A real form can lie above another if it is made at high pressure or temperature. DFT can also misrank two forms, as r²SCAN puts rutile above anatase, and hcp Co above bcc.", "The gap in r²SCAN is typically 20 to 30% too narrow, by our tests."], "caution": "The crystal's structure or ground state is in some doubt; see the notes after the results.", "structure": {"cell": {"a": 6.04, "c": 16.372}, "sites": [["Al", "12c", 0, 0, 0.1514], ["S", "18e", 0.3066, 0, 0.25]], "relaxed_in": "r²SCAN", "starting_structure": "a calculated one from the Materials Project"}, "values": {"conductivity_W_per_m_K": 11, "conductivity_by_axis_W_per_m_K": {"a": 9.4, "b": 9.4, "c": 13}, "isotopically_pure_conductivity_W_per_m_K": 11, "conductivity_in_100_nm_grains_W_per_m_K": 7.5, "conductivity_by_axis_within_one_100_nm_grain_W_per_m_K": {"a": 6.9, "b": 6.9, "c": 8.8}, "frequency_below_which_heat_is_carried_in_100_nm_grains_cm-1": {"50%": 140, "90%": 289}, "percent_of_heat_by_the_lowest_three_branches_in_100_nm_grains": 56, "lattice_thermal_diffusivity_mm2_per_s": 5.1, "isochoric_heat_capacity_MJ_per_m3_K": 2.05, "heat_carriers": {"median_free_path_nm": 23, "median_speed_km_per_s": 4.0, "median_lifetime_ps": 5.0, "percent_of_heat_capacity_that_carries_half_the_heat": 2.2}, "frequency_below_which_heat_is_carried_cm-1": {"50%": 115, "90%": 271}, "percent_of_heat_by_frequency_cm-1": {"0 to 50": 16, "50 to 100": 27, "100 to 150": 22, "150 to 200": 12, "200 to 250": 9, "250 to 300": 8, "300 to 350": 3, "over 350": 2}, "percent_of_heat_by_branch": {"1": 16, "2": 26, "3": 25, "4": 4, "5": 1, "6": 2, "7 to 30": 26}, "modes_that_carry_the_most_heat": [{"branch": 3, "at": "q = (1/11, 0, 0)", "equivalent_wavevectors": 6, "frequency_cm-1": 47, "speed_km_per_s": 8.0, "lifetime_ps": 31, "percent_of_heat": 4.3}, {"branch": 3, "at": "q = (0, 0, 1/3)", "equivalent_wavevectors": 2, "frequency_cm-1": 56, "speed_km_per_s": 8.1, "lifetime_ps": 66, "percent_of_heat": 4.2}, {"branch": 2, "at": "q = (1/11, 0, 1/3)", "equivalent_wavevectors": 6, "frequency_cm-1": 43, "speed_km_per_s": 4.7, "lifetime_ps": 63, "percent_of_heat": 3.0}, {"branch": 2, "at": "q = (0, 1/11, 1/3)", "equivalent_wavevectors": 6, "frequency_cm-1": 43, "speed_km_per_s": 4.7, "lifetime_ps": 46, "percent_of_heat": 2.2}, {"branch": 2, "at": "q = (1/11, 0, 0)", "equivalent_wavevectors": 6, "frequency_cm-1": 27, "speed_km_per_s": 4.6, "lifetime_ps": 44, "percent_of_heat": 2.0}, {"branch": 3, "at": "q = (1/11, 0, 1/3)", "equivalent_wavevectors": 6, "frequency_cm-1": 70, "speed_km_per_s": 7.6, "lifetime_ps": 14, "percent_of_heat": 1.7}, {"branch": 2, "at": "q = (1/11, 1/11, 1/3)", "equivalent_wavevectors": 12, "frequency_cm-1": 57, "speed_km_per_s": 4.4, "lifetime_ps": 24, "percent_of_heat": 1.6}, {"branch": 3, "at": "q = (0, 1/11, 1/3)", "equivalent_wavevectors": 6, "frequency_cm-1": 70, "speed_km_per_s": 7.6, "lifetime_ps": 10, "percent_of_heat": 1.3}], "heat_capacity_weighted_anharmonic_linewidth_percent_of_frequency": 1.2, "cubic_forces_at_classical_thermal_displacements_percent_of_harmonic": 15, "four_phonon_percent_of_heat_carrying_phonons_scattering": 5, "tunnelling_percent_of_conductivity": 5}, "ground_state": {"method": "r²SCAN", "program": "dft", "energy_above_hull_meV_per_atom": 38, "magnetic_order": "none"}, "notes_on_the_results": {"notes": ["The conductivity would be 6% higher without four-phonon scattering, and 1% higher in the relaxation-time approximation.", "Our own correction for the longest sound waves, which phono3py's mesh samples poorly, gives 9% of the conductivity.", "Tunnelling isn't calculated again for the mean values without four-phonon scattering, with one isotope of each element and in grains, but is held at 0.49 W/(m K).", "By the fitted force constants, the lowest optical mode at Γ is 175 cm⁻¹, with 72% of its kinetic energy on Al and 28% on S; and the lowest mode of the waves that double the cell, at q = (0, 1/2, 1), is 119 cm⁻¹, with 59% of its kinetic energy on S and 41% on Al.", "A separate calculation of its harmonic spectrum, by frozen waves, found no imaginary mode at its own wavevectors.", "The remaining notes are on the crystal's structure and ground state.", "The crystal lies 38 meV per atom above another structure of this formula, one from the Materials Project in space group I4_1/amd."]}, "run_times": {"this_property": ["Drawing of randomly displaced supercells: 2 s on 4 vCPUs (AMD EPYC).", "r²SCAN single point, 70 runs: from 6 s (40 atoms, 12 k-points) to 21 s (50 atoms, 3×3×3 k-mesh) on 16 vCPUs (AMD EPYC), summing to 12 min.", "r²SCAN single point, 30 runs: from 10 s (30 atoms, 12 k-points) to 24 s (50 atoms, 6 k-points) on 4 vCPUs (AMD EPYC), summing to 8.4 min.", "r²SCAN DFPT permittivity and Born charges with their ground state (10 atoms, 4×4×4 k-mesh, further k-points of its own for the field's response): 34 s on 4 vCPUs (AMD EPYC).", "phono3py and FourPhonon, phonon Boltzmann transport with three-phonon scattering and randomly sampled four-phonon processes, after a fit of force constants to given forces (10 atoms, 1,089 three-phonon q-points): 4.2 min on 16 vCPUs (AMD EPYC).", "Together these used 4.8 vCPU-hours."]}}